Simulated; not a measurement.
{"formula": "Mn4InGaC2", "space_group": "P-6m2", "property": "optical response and colour of a metal", "method": {"name": "r²SCAN", "program": "dft", "known_error": "In our tests on 21 metals, its reflectance near 633 nm missed the measured one by 4 percentage points in the median, but by 19 to 28 in copper, TiN and AuAl₂, and in an earlier test by 38 in VN."}, "notes": ["The spectrum is that of independent particles, without local fields or spin–orbit coupling. The free electrons' damping isn't calculated, but taken as 0.1 eV. The transitions between bands are smeared by 0.1 eV, and their lifetimes, which would smooth peaks and dips, are left out.", "A reflectance is a flat surface's at normal incidence, and the colour is that of its mirror reflection in daylight. They and ε are means over polarisations. The film is free-standing and has that mean ε, and the sunlight is AM1.5G. The sphere is far smaller than the wavelength, and a value for a range is a mean over photon energy.", "These are the figures of the magnetic order that is given, and can change much with that order. The plasma energy and colour can be far off if the moments are false.", "The lowest plasmon is taken as the first energy at which ε₁ rises through zero with an ε₂ under 2, or under 5 if that zero is sharp. The strongest peak of energy loss can lie far higher. Over 8 eV ε₁ often grazes zero, so the plasmon can be many eV wide, and another zero could have counted. Its energy hasn't been tested against measurement.", "The remaining notes are on the crystal's structure and ground state.", "r²SCAN can give a metal moments that are too large, or that the real one lacks, and can choose the wrong order."], "structure": {"cell": {"a": 2.962, "c": 12.745}, "sites": [["Mn", "2g", 0, 0, 0.3403], ["Mn", "2h", "1/3", "2/3", 0.1799], ["In", "1a", 0, 0, 0], ["Ga", "1d", "1/3", "2/3", 0.5], ["C", "2i", "2/3", "1/3", 0.2586]], "relaxed_in": "r²SCAN", "starting_structure": "a calculated one from the Open Quantum Materials Database"}, "values": {"unscreened_plasma_energy_of_free_electrons_eV": 2.36, "least_unscreened_plasma_energy_over_polarisations_eV": 1.58, "polarisation_of_plasmon_and_onset": "across c", "lowest_plasmon_eV": 12.57, "interband_onset_eV": null, "reflectance_percent": {"450 nm": 47, "550 nm": 55, "633 nm": 54, "650 nm": 54}, "permittivity_at_633_nm": {"ε1": 6.2, "ε2": 25}, "interband_ε2": {"0.5 eV": 45, "0.75 eV": 29, "1 eV": 27, "1.25 eV": 30, "1.5 eV": 31, "2 eV": 24, "3 eV": 16, "5 eV": 15}, "colour_CIELAB": {"L*": 78, "a*": -2, "b*": 6, "C*": 6}, "sunlight_absorbed_by_an_opaque_piece_percent": 46, "daylight_through_a_10_nm_film_percent": 19, "width_of_hyperbolic_range_eV": 0.0, "absorption_of_a_small_sphere_in_water_um2_per_um3": {"400 to 700 nm": 12, "700 to 1350 nm": 3.7}, "mean_interband_ε2_from_800_to_2500_nm": 31}, "ground_state": {"method": "r²SCAN", "program": "dft", "energy_above_hull_meV_per_atom": 28, "magnetic_order": "antiferromagnetic"}, "notes_on_the_results": {"notes": ["The free electrons' plasma energy is 2.36 eV (2.7 across c and 1.6 along c). The plasmon is given for light polarised across c, where the crystal conducts best. That polarisation's ε₁ first rises through zero at 0.40 eV, but with an ε₂ of 50 that is too damped to count as a plasmon. The lowest zero that is sharp, or has little loss, is the plasmon at 12.57 eV.", "Up to 8 eV, the mean ε₂ of the transitions between bands has a local peak of 15 at 5.0 eV. For light polarised across c, the ε₂ of the transitions between bands is already over 1 at 0.3 eV, the lowest energy that is looked at, so no onset is given. A clear window, in which it stays under 1 just above the plasmon, is looked for only where the plasmon lies under 5 eV.", "Between 0.5 and 5 eV, a small sphere of it in water absorbs with its most prominent peak at 4.32 eV, where its cross-section for each volume is 40 μm² per μm³ and ε is −1.7 + 11i for the polarisation that absorbs most. The sphere's plasmon needs ε₁ near −3.5 and a small ε₂.", "From 3.50 eV to 4.14 eV, ε₁ is negative for one polarisation and positive for another, and that is the widest of several such stretches. But to count as hyperbolic it has to be larger in size than ε₂ in both, and no such range is 0.05 eV wide. Within that stretch it comes nearest at 3.99 eV, where ε is −1.8 + 14i across c and 2.2 + 17i along c."]}, "run_times": {"this_property": ["r²SCAN single point with independent-particle optics (8 atoms, 1,156 k-points, 101 bands, k·p interpolation between the k-points, spin-polarised): 61 s on 16 vCPUs (AMD EPYC)."]}}